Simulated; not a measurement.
{"formula": "WTeO6", "space_group": "R-3", "property": "infrared spectrum", "method": {"name": "r²SCAN, from the harmonic vibrations at Γ and the Born charges", "program": "dft", "known_error": "In our tests of r²SCAN on 200 measured infrared and Raman lines of 41 crystals, half of the frequencies were within 1.6% and nine in ten within 7%, soft ones worst, but no intensity was compared with a measurement."}, "notes": ["By symmetry, the optical modes are 3Ag + 3Eg, seen in Raman spectra alone; and 4Au + 4Eu, seen in infrared spectra alone.", "Only a few kinds of bond are examined in naming a mode's motion, so it may also stretch others.", "The lines are at their harmonic, transverse frequencies. Stability away from Γ wasn't calculated. Intensities are areas, averaged over directions and for a mole of the formula as it's written. A relative one has the largest as 100, and is null where symmetry forbids the line. Brackets give the direction of the field that is absorbed. Only the main shares of the kinetic energy are given.", "The values leave out spin–orbit coupling.", "The remaining notes are on the crystal's structure and ground state.", "The gap in r²SCAN is typically 20 to 30% too narrow, by our tests."], "structure": {"cell": {"a": 5.069, "c": 13.114}, "sites": [["W", "3a", 0, 0, 0], ["Te", "3b", 0, 0, 0.5], ["O", "18f", 0.0003, 0.3964, 0.2504]], "relaxed_in": "r²SCAN", "starting_structure": "a calculated one from the Alexandria database"}, "values": {"infrared_active_lines": 8, "strongest_line_cm-1": 707, "its_intensity_km_per_mol": 5068, "total_intensity_km_per_mol": 14651, "highest_polar_longitudinal_frequency_cm-1": 922, "lines": [{"frequency_cm-1": 182, "symmetry": "Eu (⊥ c)", "relative_intensity": 55, "raman_active": false, "kinetic_energy": "O 46%, W 30%, Te 25%"}, {"frequency_cm-1": 191, "symmetry": "Eg", "relative_intensity": null, "raman_active": true, "kinetic_energy": "O 100%"}, {"frequency_cm-1": 205, "symmetry": "Au (∥ c)", "relative_intensity": 47, "raman_active": false, "kinetic_energy": "O 80%"}, {"frequency_cm-1": 261, "symmetry": "Au (∥ c)", "relative_intensity": 0, "raman_active": false, "kinetic_energy": "O 46%, W 30%, Te 24%"}, {"frequency_cm-1": 262, "symmetry": "Eu (⊥ c)", "relative_intensity": 2, "raman_active": false, "kinetic_energy": "O 91%"}, {"frequency_cm-1": 284, "symmetry": "Ag", "relative_intensity": null, "raman_active": true, "kinetic_energy": "O 100%"}, {"frequency_cm-1": 399, "symmetry": "Eu (⊥ c)", "relative_intensity": 28, "raman_active": false, "kinetic_energy": "O 42%, Te 38%, W 20%"}, {"frequency_cm-1": 405, "symmetry": "Au (∥ c)", "relative_intensity": 0, "raman_active": false, "kinetic_energy": "O 53%, Te 33%"}, {"frequency_cm-1": 431, "symmetry": "Ag", "relative_intensity": null, "raman_active": true, "kinetic_energy": "O 100%"}, {"frequency_cm-1": 450, "symmetry": "Eg", "relative_intensity": null, "raman_active": true, "kinetic_energy": "O 100%"}, {"frequency_cm-1": 681, "symmetry": "Eg", "relative_intensity": null, "raman_active": true, "kinetic_energy": "O 100%", "motion": "stretches Te–O and W–O"}, {"frequency_cm-1": 687, "symmetry": "Au (∥ c)", "relative_intensity": 57, "raman_active": false, "kinetic_energy": "O 97%", "motion": "stretches Te–O and W–O"}, {"frequency_cm-1": 707, "symmetry": "Eu (⊥ c)", "relative_intensity": 100, "raman_active": false, "kinetic_energy": "O 97%", "motion": "stretches Te–O and W–O"}, {"frequency_cm-1": 974, "symmetry": "Ag", "relative_intensity": null, "raman_active": true, "kinetic_energy": "O 100%", "motion": "stretches W–O and Te–O"}]}, "ground_state": {"method": "r²SCAN", "program": "dft", "energy_above_hull_meV_per_atom": 22, "magnetic_order": "none"}, "notes_on_the_results": {"notes": ["The Born charges, as means over directions and each element's atoms, are 8.47 for W, 7.76 for Te and −2.70 for O. A line's dipole needn't follow from the mean Born charges, since their principal values run from −5.41 to −1.34 for O."]}, "run_times": {"this_property": ["r²SCAN DFPT Γ-point phonons, permittivity and Born charges with their ground state (8 atoms, 162 k-points, further k-points of its own for the field's response): 18 s on 16 vCPUs (Intel Xeon)."]}}